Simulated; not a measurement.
{"formula": "Cs2NbF6", "space_group": "C2/m", "property": "relaxed structure and formation energy", "method": {"name": "r²SCAN", "program": "dft", "known_error": "On oxides and halides in our tests, it missed measured formation enthalpies by 0.07 eV per atom and volumes by 1% on average."}, "notes": ["A learned potential took the relaxation's first steps, and DFT finished it. No distortion of lower symmetry was looked for, except any that an order of spins or orbitals brings, so the crystal may be unstable against one.", "The hull is built from a list of measured and predicted phases of these elements, in the same method. Most of those were relaxed by a learned potential and then loosely by DFT, which in a few left the potential's cell as it was.", "In our tests the cohesive energies of 22 transition metals missed by 0.4 eV per atom on average, and a compound carries its elements' errors in proportion.", "A label such as F1 counts that element's sites, in the structure's order.", "The formation energy is relative to bcc Cs, bcc Nb and F₂ molecules.", "r²SCAN can choose the wrong magnetic order, or give one to a crystal that really has none."], "caution": "Some of these results are doubtful; see the notes after them.", "values": {"formation_energy_eV_per_atom": -3.279, "energy_above_hull_meV_per_atom": 0, "cohesive_energy_eV_per_atom": 4.73, "band_gap_eV": 0.79, "gap_is_direct": true, "least_direct_gap_eV": 0.79, "density_g_per_cm3": 4.53, "volume_Å3_per_atom": 19.24, "magnetic_order": "ferromagnetic", "kind_of_order_is_decided_in_this_method": false, "net_moment_μB_per_formula_unit": 1.0, "dimensions_of_bonding": 3, "is_polar": false, "nearest_neighbours_Å": {"Nb–F": 1.95, "Cs–F": 3.12}, "neighbours": {"Cs": "12 F at 3.12 to 3.37 Å [CsF₁₂ anticuboctahedron]", "Nb": "6 F (2 at 1.95 and 4 at 2.01 Å) [NbF₆ octahedron, angles 84 to 96°]", "F1": "1 Nb at 1.95 Å and 4 Cs (1 at 3.13, 2 at 3.24 and 1 at 3.37 Å)", "F2": "1 Nb at 2.01 Å and 4 Cs at 3.12 to 3.24 Å"}, "shortest_distances_of_other_pairs_Å": {"Cs–Nb": 3.89}, "lowest_mixture_of_other_formulas": [{"formula": "Cs3NbF8", "space_group": "P6_3mc", "share_of_atoms": 0.533, "formation_energy_eV_per_atom": -3.311, "structure_is_by_analogy": true}, {"formula": "Cs2NbF7", "space_group": "P2_1/c", "share_of_atoms": 0.444, "formation_energy_eV_per_atom": -3.379, "structure_is_by_analogy": true}, {"formula": "Nb", "share_of_atoms": 0.022}], "energy_above_that_mixture_meV_per_atom": -11}, "measured": ["Measured on Cs2NbF6 (P-3m1): volume 19.50 Å³/atom (293 K, diffraction)."], "structure": {"cell": {"a": 10.759, "b": 6.441, "c": 4.997, "beta": 90.63}, "sites": [["Cs", "4i", 0.3353, 0, 0.2988], ["Nb", "2a", 0, 0, 0], ["F", "4i", 0.1422, 0, 0.7625], ["F", "8j", 0.0778, 0.2312, 0.214]], "relaxed_in": "r²SCAN", "before_relaxation": {"source": "a calculated one from the Materials Project", "space_group": "P-3m1", "cell": {"a": 6.409, "c": 4.868}, "sites": [["Cs", "2d", "1/3", "2/3", 0.302], ["Nb", "1a", 0, 0, 0], ["F", "6i", 0.1554, 0.8446, 0.7878]]}}, "notes_on_the_results": {"notes": ["Another state ties with parallel spins, which are shown by convention.", "The lowest orders that were compared lie within 1 meV per magnetic atom of each other, so in this method the crystal would order only below about 10 K, if at all, unless other pairs of spins couple more strongly.", "The crystal's relaxation began in space group P-3m1 with 9 atoms in the primitive cell, and didn't keep that symmetry.", "Another structure of this formula, one from the Materials Project in space group P-3m1, is level with the crystal, and has nearly the same volume.", "The magnetic order is undecided, since the lowest states are too close to rank with confidence.", "The starting structure's symmetry leaves electrons in a partly filled degenerate level, so strains that split it were tried too, and led to this state.", "The band gap is direct, at the zone-boundary point k = (0.5, 0.5, 0). Both edges of the gap belong to the majority spin. The conduction bands are as low at Γ, to within 0.01 eV. Here k is in the reciprocal axes of the conventional cell.", "Without a U, the gap in r²SCAN of a compound with moments on an open d shell can be several times too narrow."]}, "run_times": {"relaxation_and_ground_state": ["r²SCAN single point, 14 runs (9 atoms): from 7 s (189 k-points, light settings) to 37 s (144 k-points, spin-polarised, light settings) on 4 vCPUs, summing to 5.1 min.", "r²SCAN single point, 12 runs (spin-polarised): from 5 s (18 atoms, 108 k-points, light settings) to 2.4 min (36 atoms, 96 k-points, light settings) on 16 vCPUs (AMD EPYC), summing to 5.0 min.", "r²SCAN relaxation, 3 runs (spin-polarised): from 19 s (9 atoms, 243 k-points, 6 steps) to 69 s (9 atoms, 120 k-points, 16 steps) on 16 vCPUs (AMD EPYC), summing to 2.5 min.", "r²SCAN single point with band energies, 2 runs (9 atoms, 240 k-points, spin-polarised): 15 s (bands at 22 k-points) and 16 s (bands at 207 k-points) on 16 vCPUs (AMD EPYC).", "Together these used 2.5 vCPU-hours."]}}